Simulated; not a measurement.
{"formula": "TmAu3", "space_group": "Pmmn", "property": "relaxed structure and ground state", "method": {"name": "PBEsol", "program": "VASP 6.6.1", "in_general": "The crystal is relaxed with density functional theory in VASP, a plane-wave PAW code, using PBEsol, a GGA functional, with spin. DFT starts from a learned potential's guess (PET-MAD or PET-OMat) where that lies near the starting structure, and from the starting structure too where the guess goes far. A few collinear magnetic orders are tried wherever a moment survives, and the relaxation keeps the starting symmetry unless such an order lowers it. All this is at 0 K, for perfectly ordered crystals, without zero-point energy, spin–orbit coupling, a Hubbard U or long-range dispersion forces. VASP gives the energies, forces and stresses, and our own optimiser moves the atoms and the cell, with the stress corrected for the finite cutoff.", "caveats": ["Holding 4f in the core can leave false steps in formation energy against La and Lu, which keep it in the valence. We haven't measured them in PBEsol. A frozen 4f shell overstates the lanthanides' contraction. In our r²SCAN tests against measured cells, insulators' volumes were typically 2% too large with Pr or Nd and 1 to 2% too small with Dy to Tm, against 0.5% too large with Y, La or Lu.", "Our PAW files hold the 4f electrons of Tm in the core, as those of a trivalent ion, so its 4f moments and levels are left out unless a method treats that shell by name."]}, "notes": ["Tm is calculated as trivalent, with its 4f electrons held in the core, so their moment and levels are left out.", "Holding 4f in the core can leave false steps in formation energy against La and Lu, which keep it in the valence. We haven't measured them in PBEsol. A frozen 4f shell overstates the lanthanides' contraction. In our r²SCAN tests against measured cells, insulators' volumes were typically 2% too large with Pr or Nd and 1 to 2% too small with Dy to Tm, against 0.5% too large with Y, La or Lu."], "structure": {"origin_choice": 2, "cell": {"a": 4.927, "b": 5.967, "c": 5.062}, "sites": [["Tm", "2a", 0.25, 0.25, 0.1558], ["Au", "2b", 0.25, 0.75, 0.1641], ["Au", "4e", 0.25, 0.5049, 0.6614]], "relaxed_in": "PBEsol", "starting_structure": "a calculated one from the Materials Project", "before_relaxation": {"space_group": "Pmmn", "origin_choice": 2, "cell": {"a": 4.958, "b": 6.078, "c": 5.097}, "sites": [["Tm", "2a", 0.25, 0.25, 0.1543], ["Au", "2b", 0.25, 0.75, 0.1644], ["Au", "4e", 0.25, 0.5051, 0.6612]]}}, "values": {"volume_Å3_per_atom": 18.6, "density_g_per_cm3": 16.96, "formation_energy_eV_per_atom": -0.752, "band_gap_eV": 0.0, "magnetic_order_without_4f_moments": "none"}, "notes_on_the_results": {"notes": ["Relaxed TmAu₃: space group Pmmn, 8 atoms in the primitive cell, 18.60 Å³ per atom, 16.96 g/cm³", "Neighbours: Tm has 12 Au at 2.93 to 3.01 Å [anticuboctahedron]. Au1 has 8 Au (2 at 2.91, 2 at 2.94 and 4 at 3.03 Å) and 4 Tm (2 at 2.95 and 2 at 2.98 Å) [anticuboctahedron]. Au2 has 8 Au at 2.91 to 3.04 Å and 4 Tm (1 at 2.93, 1 at 2.98 and 2 at 3.01 Å) [anticuboctahedron].", "Formation energy: −0.752 eV per atom, from hcp Tm (space group P6_3/mmc) and fcc Au (space group Fm-3m).", "Magnetism: no moments. No lower state came from starting with parallel spins. Tm's 4f moment is left out, since its 4f electrons are held in the core.", "Band gap (PBEsol): none, so it is a metal. The density of states at the Fermi level, averaged over about 0.1 eV, is 0.32 per eV per atom."]}, "run_times": {"this_calculation": ["The learned potential PET-OMat, first guess at the structure, which DFT may not use (8 atoms): 9 s on 4 vCPUs (AMD EPYC).", "VASP, PBEsol single point, 4 runs (8 atoms): from 41 s (160 k-points, light settings) to 79 s (160 k-points, spin-polarised, light settings) on 16 vCPUs (AMD EPYC), summing to 4.0 min.", "The learned potential PET-OMat, finite-difference Hessian to precondition DFT's relaxation, 2 runs (8 atoms): 11 to 12 s each on 4 vCPUs (AMD EPYC).", "VASP, PBEsol relaxation, 2 runs (8 atoms): 3.3 min (300 k-points, 3 steps) and 3.4 min (150 k-points, 4 steps) on 16 vCPUs (AMD EPYC).", "VASP, PBEsol single point with band energies (8 atoms, 300 k-points, bands at 170 k-points): 3.2 min on 16 vCPUs (AMD EPYC).", "Together these used 3.8 vCPU-hours."]}}